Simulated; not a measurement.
{"formula": "Ca3Au2Sn2", "space_group": "C2/m", "property": "plasma frequency and Fermi velocity", "method": {"name": "r²SCAN", "program": "The DFT code and BoltzTraP2 26.3.1", "known_error": "In our tests on 28 metals, its plasma frequencies missed the measured ones by 13% in the median and were mostly too high, most of all in the magnets Fe and FeSn, at 1.7 and 2.6 times the measured."}, "notes": ["BoltzTraP2 interpolated the bands from 853 irreducible k-points. The sums over the Fermi surface are at 300 K, without spin–orbit coupling. The plasma frequency is Drude's, unscreened. All electrons are taken to have one mean free path λ, which isn't calculated. Correlations that make electrons heavier are left out."], "structure": {"cell": {"a": 11.4, "b": 4.549, "c": 7.641, "beta": 107.49}, "sites": [["Ca", "2a", 0, 0, 0], ["Ca", "4i", 0.1716, 0, 0.6532], ["Au", "4i", 0.3203, 0, 0.0686], ["Sn", "4i", 0.4542, 0, 0.6575]], "relaxed_in": "r²SCAN", "starting_structure": "a calculated one from the Alexandria database"}, "values": {"plasma_frequency_eV": 3.36, "rms_fermi_velocity_1e5_m_per_s": 6.24, "resistivity_times_mean_free_path_1e-16_ohm_m2": 28.1, "lowest_plasma_frequency_eV": 2.18, "highest_plasma_frequency_eV": 4.69, "resistivity_times_mean_free_path_along_best_axis_1e-16_ohm_m2": 14.2, "resistivity_times_mean_free_path_along_worst_axis_1e-16_ohm_m2": 68.6}, "ground_state": {"method": "r²SCAN", "program": "dft", "energy_above_hull_meV_per_atom": 40, "magnetic_order": "none"}, "notes_on_the_results": {"notes": ["The plasma frequency is 4.69 eV along b, 2.67 at 21° from the normal to the ab plane and 2.18 at 7° from [10−1], with a root mean square of 3.36. On their own k-mesh, these sums have 0.30 states per eV and atom at the Fermi level.", "The resistivity times λ is 14.2 × 10⁻¹⁶ Ω m² along b, 46.0 at 18° from [101] and 68.6 at 6° from [10−1], with a harmonic mean of 28.1."]}, "run_times": {"this_property": ["r²SCAN single point with band energies, 5 runs (7 atoms, 240 k-points): from 11 s (bands at 128 k-points) to 20 s (bands at 320 k-points) on 16 vCPUs (AMD EPYC), summing to 81 s.", "BoltzTraP2, band interpolation and Boltzmann transport, 3 runs (7 atoms, 5 bands): from 3 s (128 irreducible k-points) to 5 s (853 irreducible k-points) on 4 vCPUs (Intel Xeon), summing to 12 s.", "Together these used 22 vCPU-minutes."]}}